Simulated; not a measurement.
{"formula": "Ta2Ir2SnSi", "space_group": "Pm", "property": "effective masses", "method": {"name": "r²SCAN without spin–orbit coupling or phonons, as the bare bands' conductivity masses, averaged over each edge's carriers at 300 K", "program": "The DFT code and BoltzTraP2 26.3.1", "known_error": "In our tests against HSE06 with spin–orbit coupling, r²SCAN's mean masses were 8% off for the electrons of 12 semiconductors and 13% off for the holes of nine, which were mostly too light."}, "notes": ["A carrier's mass is the harmonic mean over directions.", "The distance to the next band is the least at one k-point, among the states within 0.1 eV of the edge.", "Spin–orbit coupling on its heavy atoms can change the masses markedly.", "Coordinates of k are in the reciprocal axes of the conventional cell.", "The remaining notes are on the crystal's structure and ground state.", "In an intermetallic compound, boride, carbide or silicide of a transition metal, the gap in r²SCAN can be too wide as well as too narrow."], "values": {"electron_mass_mₑ": 0.31, "electron_masses_by_direction_mₑ": {"along [101]": 0.29, "along b": 0.33, "along [10−1]": 0.33}, "electron_density_of_states_mass_mₑ": 0.59, "effective_density_of_conduction_states_at_300_K_per_cm3": 1.2e+19, "conduction_bottom_at": "zone-boundary point k = (0, 0.5, 0)", "distance_to_the_next_conduction_band_eV": 0.0, "hole_mass_mₑ": 0.85, "hole_masses_by_direction_mₑ": {"along b": 0.72, "at 8° from the normal to the bc plane": 0.85, "at 8° from c": 1.1}, "hole_density_of_states_mass_mₑ": 1.5, "effective_density_of_valence_states_at_300_K_per_cm3": 4.7e+19, "valence_top_at": "zone-boundary point k = (0.5, 0, −0.5)", "distance_to_the_next_valence_band_eV": 0.01}, "structure": {"cell": {"a": 10.49, "b": 4.279, "c": 10.511, "beta": 109.46}, "sites": [["Ta", "1a", 0, 0, 0], ["Ta", "1a", 0.2433, 0, 0.7532], ["Ta", "1a", 0.4924, 0, 0.487], ["Ta", "1a", 0.7507, 0, 0.247], ["Ta", "1b", 0.1212, 0.5, 0.3647], ["Ta", "1b", 0.3694, 0.5, 0.1214], ["Ta", "1b", 0.6266, 0.5, 0.8763], ["Ta", "1b", 0.8677, 0.5, 0.6211], ["Ir", "1a", 0.0007, 0, 0.2415], ["Ir", "1a", 0.2413, 0, 0.9996], ["Ir", "1a", 0.497, 0, 0.7476], ["Ir", "1a", 0.7364, 0, 0.4872], ["Ir", "1b", 0.1184, 0.5, 0.6333], ["Ir", "1b", 0.3683, 0.5, 0.3602], ["Ir", "1b", 0.6326, 0.5, 0.1302], ["Ir", "1b", 0.8799, 0.5, 0.8802], ["Sn", "1a", 0.4979, 0, -0.0001], ["Sn", "1a", 0.7474, 0, 0.746], ["Sn", "1a", 0.9965, 0, 0.4962], ["Sn", "1b", 0.3685, 0.5, 0.6189], ["Si", "1a", 0.2462, 0, 0.2441], ["Si", "1b", 0.1202, 0.5, 0.8749], ["Si", "1b", 0.6209, 0.5, 0.368], ["Si", "1b", 0.8747, 0.5, 0.1223]], "relaxed_in": "r²SCAN", "starting_structure": "a calculated one from the Open Quantum Materials Database"}, "ground_state": {"method": "r²SCAN", "program": "dft", "energy_above_hull_meV_per_atom": 47, "magnetic_order": "none"}, "notes_on_the_results": {"notes": ["Two bands meet at the conduction bottom, to within 5 meV."]}, "run_times": {"this_property": ["r²SCAN single point with band energies, 6 runs (24 atoms, 24 k-points): from 14 s (bands at 39 k-points) to 4.7 min (bands at 266 k-points) on 16 vCPUs, summing to 15 min.", "BoltzTraP2, band interpolation and Boltzmann transport (24 atoms, 11 bands, 782 irreducible k-points): 23 s on 4 vCPUs (Intel Xeon).", "Together these used 4.0 vCPU-hours."]}}